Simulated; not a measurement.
{"formula": "ZnP2O6", "space_group": "C2/c", "property": "electronic permittivity and Born charges", "method": {"name": "HSE06 perturbation theory, with the ions held, on the structure from r²SCAN", "program": "dft", "known_error": "In our tests of HSE06 on 19 crystals without moments, the electronic permittivity was typically 2% from the measured one, and at worst 35% too low."}, "notes": ["The indices and the reflectance, at normal incidence, hold well below the gap and above the vibrations, and the polarisability is by Clausius and Mossotti's relation. A single permittivity is a mean over directions, and the single index and the reflectance follow from the mean electronic permittivity. The principal indices are listed lowest first, and the birefringence is their spread.", "Tensors have x along a and y in the plane of a and b, and a Born tensor is that of the atom at its site's listed position, with a row for each direction of the field. An element's sites are numbered in the structure's order.", "The structure's stability wasn't tested in HSE06.", "The remaining notes are on the crystal's structure and ground state.", "The gap in r²SCAN is typically 20 to 30% too narrow, by our tests."], "structure": {"cell": {"a": 9.752, "b": 8.874, "c": 4.982, "beta": 108.44}, "sites": [["Zn", "4e", 0, 0.117, 0.25], ["P", "8f", 0.2132, 0.4101, 0.241], ["O", "8f", 0.125, 0.0734, 0.6578], ["O", "8f", 0.148, 0.494, 0.4584], ["O", "8f", 0.1495, 0.2571, 0.191]], "relaxed_in": "r²SCAN", "starting_structure": "a measured one from the Crystallography Open Database"}, "values": {"electronic_permittivity": 2.68, "refractive_index": 1.64, "principal_refractive_indices": [1.629, 1.64, 1.647], "birefringence": 0.017, "reflectance_below_the_gap": 0.059, "electronic_polarisability_Å3_per_formula_unit": 8.78, "electronic_permittivity_tensor": [[2.65, 0, 0], [0, 2.71, 0], [0, 0, 2.69]], "born_charges_e": [{"site": "Zn", "mean": 2.5, "tensor": [[2.73, 0, 0.23], [0, 2.51, 0], [0.18, 0, 2.25]]}, {"site": "P", "mean": 3.74, "tensor": [[3.32, 0.51, -0.26], [-0.04, 3.76, 0.04], [-0.2, 0.04, 4.15]]}, {"site": "O1", "mean": -1.62, "tensor": [[-1.99, -0.36, -0.34], [-0.21, -1.29, 0.13], [-0.34, 0.1, -1.59]]}, {"site": "O2", "mean": -1.78, "tensor": [[-1.26, 0.35, 0.48], [0.29, -1.56, -0.95], [0.43, -1.14, -2.54]]}, {"site": "O3", "mean": -1.58, "tensor": [[-1.44, -0.66, 0.01], [-0.58, -2.17, -0.07], [0.02, -0.09, -1.14]]}]}, "measured": ["Measured on Zn(PO3)2 (amorphous): refractive index 1.526 (at 546.06 nm, melt-quenched glass).", "Measured on Zn(PO3)2 (amorphous): refractive index 1.526 (at 546.1 nm)."], "ground_state": {"method": "r²SCAN", "program": "dft", "energy_above_hull_meV_per_atom": 0, "magnetic_order": "none"}, "run_times": {"this_property": ["HSE06 single point (18 atoms, 12 k-points): 9 s on 16 vCPUs (AMD EPYC).", "HSE06 DFPT permittivity and Born charges with their ground state (18 atoms, 12 k-points): 2.1 min on 16 vCPUs (AMD EPYC).", "Together these used 36 vCPU-minutes."]}}